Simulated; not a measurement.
{"series": "Guests put into the same voids of amorphous W₅₀Si₂₀N₃₀, in which only the guest changes", "guest": "Be", "host": "amorphous W₅₀Si₂₀N₃₀", "what": "One extra Be atom, put in turn into each cell's roomiest void and the roomiest that lies 4.5 Å or more from that, and the lowest way that was found out of the place in which it comes to rest. That can be the site of a host atom, which it has pushed away. These are single hops, often uphill or with neighbours moving too, and not a path across the film.", "method": "Plane-wave PAW DFT in our DFT code, in neutral cells at the host's own lattice, with a Gaussian smearing of 0.1 eV and no vibrational terms. r²SCAN relaxed the atoms to about 0.025 eV/Å, and ran climbing-image elastic bands to 0.06, at the one k-point (¼, ¼, ¼) and without the program's default test that a top has only one unstable direction. Its energies are single points with a search for lower electronic states, on a shifted 2×2×2 mesh, with a smooth cutoff centred on 510 eV, and are extrapolated to no smearing. PBEsol and RPBE have the same structures, scaled to the host's volume in that functional, with no relaxation or search of their own, so a very low barrier can come out negative. They start from r²SCAN's state, or for a foreign guest from V to Ni afresh, with a moment on it.", "search": "The learned potential PET-MAD-S 1.6 let the guest fall, up to six times, to any lower state that it found within 2 Å or behind a barrier under 0.3 eV. It then pulled it in up to 16 directions until it rested in a well 2 Å or more away, and relaxed up to six of those paths. r²SCAN ran up to four of the lowest. From r²SCAN's start, another learned potential then made bands to up to 32 points around the guest, and r²SCAN ran up to three of the lowest. Where r²SCAN met a lower start, both searches proposed again from there, for up to six rounds in all. r²SCAN's lowest band from the last start that moves the guest 1.8 Å or more is given, with any that ends in a well preferred.", "definitions": "The solution energy is the cell's with the guest, less the host's and that of an atom of the guest's element. Where the host relaxed to a lower state once the guest was taken out, that state is the reference (host_settled_by_eV). The barrier is the path's top over its start, and the top over the element is the sum of those two. Any settling of the glass along the path counts in its top and end. An element's reference is its crystal, relaxed in each functional: hexagonal close-packed Be. A rate is (kT/h) exp(−barrier/kT), with that prefactor assumed, for a guest that is already at the start. It ignores the hop back, and so is no rate of diffusion. Neighbours lie within 0.45 Å of the sum of the two covalent radii. Charges and volumes are Bader's, and are null where the program warned of unstable basins at or beside the guest, and for Be, whose charges proved erratic. Moments are Hirshfeld's, and in a host that is otherwise no magnet a small one on the cell alone may be an artefact. atoms_near lists those within 3.6 Å of the guest, by their x, y and z from it in Å. band is at the one k-point, and gives each image's distance of the guest from its start in Å, and its energy in eV. Of the other bands, an unfinished one was usually stopped as too high, so its top is no saddle, and one to no well ends under 0.05 eV below its top. band's_warnings are the program's own codes. estimated_change_at_a_relaxed_volume_eV comes from the pressures and the bulk modulus, and isn't included in any value.", "lab_check": "This missed its check. It rests on three loose measurements of Cu's activation energy, with a mark of 25% on average. The last probably includes the energy of solution, and our mean top over the element is 58% under it. We found no value that we could use for amorphous Ta–N, Ta–Si–N, Ti–Si–N, W–N or a carbide. In 32 scored cases in metallic glasses the same barrier was on average 53% off, and too low in all. So these single hops' barriers and rates shouldn't be taken for those of long-range diffusion. No solution energy was checked.", "known_errors": "Sites differ, so in nitrides and carbides a case's mean solution energy has a standard error of about 0.24 eV (34% of its typical size), and its mean barrier one of 0.23 eV (18%). In other hosts those are 0.16 eV (26%) and 0.18 eV (16%). A missed path leaves a barrier too high, and a missed site leaves a solution energy too high and usually its barrier too low. A settling of the glass that no run exposed counts as binding, and leaves a solution energy too low. The later rounds of the search lowered the first round's top by over 0.1 eV in 161 of 791 voids. In 5% of hops the motion across the top is chiefly the host's, so the barrier of the guest's own step may differ. In 15 cases, a search twice as hard from another seed moved 90 solution energies by a mean of 0.24 eV (31% of their mean size): 22 down and 14 up by over 0.1 eV, and at worst by 2.0. It moved 88 barriers by a mean of 0.29 eV (22% of their mean size): 22 down and 24 up by over 0.1 eV, and at worst by 2.5. It moved those 15 cases' mean barriers by a mean of 0.16 eV (12% of their mean size). Going from the one k-point to the mesh moved 1309 barriers of voids and vacancies by a mean of 0.05 eV (5% of their mean size), and a 3×3×3 mesh then moved 16 voids' barriers by a mean of 0.02 eV (1% of their mean size). VASP's r²SCAN, on the same structures, differed from 23 barriers by a mean of 0.005 eV (0.5% of their mean size). The test of a top's order left 13 voids' barriers unchanged, 12 of them in metallic glasses. Three more, in trial cells of nitrides, gave no comparison, as the repeat found a lower start. No larger cell was tried.", "note": "These cells have only 0.4 to 0.9 N beside each Si, against 2.2 to 3.2 in our W–Si–N glasses with more N. So fast a quench may leave too few Si–N bonds, and the effect on these values is untested.", "the_host": {"cells": "3 periodic cells with no surface, chosen from four or five for a low energy and no strong Bragg peak, though so small a cell can be partly ordered or demixed. Learned potentials quenched them from the melt (NEP89, under 1 GPa, at about 8 and 30 K/ps; PET-MAD-S 1.6 at about 200 K/ps), with springs to keep hot anions from pairing. The learned PET-MAD-S 1.6 annealed each briefly and kept whichever of 340 or more local disturbances, swaps of unlike atoms among them, lowered it, and r²SCAN relaxed it to about zero stress. Such a glass can still settle further, and a deposited film can be more porous, less pure or crystalline.", "atoms_in_a_cell": {"N": 33, "Si": 22, "W": 55}, "in_r²SCAN_without_spin": {"density_g_cm3": 13.04, "one_cell's_rough_bulk_modulus_GPa": 250, "states_at_the_Fermi_level_per_eV_and_atom": 0.35, "mean_Bader_charges_e": {"N": -1.6, "Si": 0.22, "W": 0.87}}}, "over_the_voids": {"solution_energy_eV": {"count": 6, "mean": {"r²SCAN": -0.37, "PBEsol": -0.48, "RPBE": -0.31}, "r²SCAN's_range": [-1.06, 0.08], "r²SCAN's_standard_error": 0.2, "methods'_agreement_beyond_0.05_eV": {"on_each_member's_sign": {"agree": 4, "disagree": 1, "too_close_to_tell": 1}, "on_each_pair's_order": {"agree": 12, "disagree": 0, "too_close_to_tell": 3}}}, "barrier_eV": {"count": 6, "mean": {"r²SCAN": 0.97, "PBEsol": 0.98, "RPBE": 0.9}, "r²SCAN's_range": [0.34, 1.82], "r²SCAN's_standard_error": 0.23, "methods'_agreement_beyond_0.05_eV": {"on_each_member's_sign": {"agree": 6, "disagree": 0}, "on_each_pair's_order": {"agree": 14, "disagree": 0, "too_close_to_tell": 1}}}, "top_over_the_element_eV": {"count": 6, "mean": {"r²SCAN": 0.6, "PBEsol": 0.49, "RPBE": 0.58}, "r²SCAN's_range": [-0.34, 1.55], "r²SCAN's_standard_error": 0.26, "methods'_agreement_beyond_0.05_eV": {"on_each_member's_sign": {"agree": 5, "disagree": 1}, "on_each_pair's_order": {"agree": 14, "disagree": 1}}}}, "voids": [{"cell": 1, "solution_energy_eV": {"r²SCAN": -0.16, "PBEsol": -0.18, "RPBE": -0.15}, "barrier_eV": {"r²SCAN": 0.79, "PBEsol": 0.64, "RPBE": 0.72}, "top_over_the_element_eV": {"r²SCAN": 0.64, "PBEsol": 0.46, "RPBE": 0.57}, "end_over_start_eV": {"r²SCAN": -0.67, "PBEsol": -0.59, "RPBE": -0.51}, "log10_of_the_hop's_rate_per_s": {"100 °C": {"r²SCAN": 2.2, "PBEsol": 4.2, "RPBE": 3.2, "spread": 2.0}, "400 °C": {"r²SCAN": 7.2, "PBEsol": 8.3, "RPBE": 7.8, "spread": 1.1}}, "in_r²SCAN": {"start's_distance_from_the_void_Å": 2.0, "at_the_start": {"neighbours": {"Si": {"count": 2, "shortest_Å": 2.16, "mean_Å": 2.18}, "W": {"count": 5, "shortest_Å": 2.29, "mean_Å": 2.42}}, "charge_e": null, "moment_μB": 0.0, "atoms_near": "Si 1.23 -0.78 -1.60; Si 0.52 0.60 2.04; W -1.32 -1.53 -1.07; W 0.63 2.22 -0.08; W -1.99 1.42 0.46; W 2.45 -0.18 0.47; W -0.82 0.82 -2.25; Si -1.88 -1.10 1.34; N -0.47 2.76 -1.84; N -0.80 3.28 0.90; Si 2.25 1.93 -1.95; W -1.63 0.66 3.13"}, "host_atoms_displaced_over_1_Å_at_the_start": {}, "rise_in_the_cell's_pressure_on_insertion_GPa": 1.04, "estimated_change_at_a_relaxed_volume_eV": {"solution_energy": -0.01, "barrier": 0.01}, "at_the_top": {"neighbours": {"Si": {"count": 3, "shortest_Å": 2.24, "mean_Å": 2.29}, "W": {"count": 3, "shortest_Å": 2.3, "mean_Å": 2.56}}, "charge_e": null, "moment_μB": 0.0, "atoms_near": "Si 0.89 0.65 -1.95; Si 0.24 1.68 1.47; W -1.59 -0.34 -1.64; Si -2.25 -0.02 0.78; W 2.32 0.86 0.04; N 0.52 -2.59 -0.45; N 0.36 -1.40 2.29; W -1.47 -2.50 0.26; N 2.66 -1.06 0.58; W 1.79 -0.03 2.69; W 0.37 3.18 -0.61; W -2.24 2.45 -0.06; W 1.55 -2.69 1.27; W 0.11 -2.39 -2.43; W 2.54 -1.80 -1.40; W -1.41 -0.96 3.06"}, "moving_most_across_the_top": "the guest", "at_the_end": {"neighbours": {"N": {"count": 2, "shortest_Å": 1.63, "mean_Å": 1.66}, "Si": {"count": 2, "shortest_Å": 2.26, "mean_Å": 2.32}, "W": {"count": 6, "shortest_Å": 2.49, "mean_Å": 2.69}}, "charge_e": null, "moment_μB": 0.0}, "jump_Å": 2.27, "neighbours_left_behind": 4, "other_atoms_that_moved_over_1_Å": ["N 1.2"], "band": [[0.0, 0.0], [1.2, 0.79], [1.9, 0.19], [1.7, 0.24], [1.8, -0.14], [2.1, -0.4], [2.3, -0.72]], "other_bands'_tops_eV": ["0.79", "0.79", "1.47", "1.83 (unfinished)", "2.21 (unfinished)"], "proposed_paths_that_gave_no_band": 1, "moved_with_spin": false, "rise_in_the_cell's_pressure_from_start_to_top_GPa": -0.21}}, {"cell": 1, "solution_energy_eV": {"r²SCAN": -1.06, "PBEsol": -1.15, "RPBE": -0.88}, "barrier_eV": {"r²SCAN": 1.82, "PBEsol": 1.78, "RPBE": 1.68}, "top_over_the_element_eV": {"r²SCAN": 0.77, "PBEsol": 0.63}, "end_over_start_eV": {"r²SCAN": 1.46, "PBEsol": 1.46, "RPBE": 1.32}, "log10_of_the_hop's_rate_per_s": {"100 °C": {"r²SCAN": -11.8, "PBEsol": -11.2, "RPBE": -9.8, "spread": 2.0}, "400 °C": {"r²SCAN": -0.5, "PBEsol": -0.2, "RPBE": 0.6, "spread": 1.1}}, "in_r²SCAN": {"start's_distance_from_the_void_Å": 0.3, "at_the_start": {"neighbours": {"N": {"count": 3, "shortest_Å": 1.74, "mean_Å": 1.83}, "W": {"count": 4, "shortest_Å": 2.47, "mean_Å": 2.63}}, "charge_e": null, "moment_μB": 0.0, "atoms_near": "N 1.69 0.38 0.23; N -0.52 1.59 -0.65; N 0.52 -1.87 0.20; W 0.86 2.17 0.81; W -1.27 -1.68 1.35; Si -1.94 -1.22 -1.10; Si -0.24 0.57 2.47; W -0.87 0.68 -2.49; W 2.38 -1.43 -0.46; Si -1.90 2.48 0.06; N -2.82 -0.29 1.43; Si 1.64 -0.30 -2.72; W 2.86 1.36 -1.14; W 3.05 0.43 1.68; W -0.21 -3.53 -0.60; W 0.51 3.01 -1.89"}, "host_atoms_displaced_over_1_Å_at_the_start": {}, "rise_in_the_cell's_pressure_on_insertion_GPa": 0.42, "estimated_change_at_a_relaxed_volume_eV": {"solution_energy": 0.0, "barrier": -0.01}, "at_the_top": {"neighbours": {"N": {"count": 2, "shortest_Å": 1.73, "mean_Å": 1.77}, "Si": {"count": 2, "shortest_Å": 2.13, "mean_Å": 2.15}, "W": {"count": 3, "shortest_Å": 2.33, "mean_Å": 2.55}}, "charge_e": null, "moment_μB": 0.0, "atoms_near": "N 1.38 1.04 -0.04; N -1.43 -1.07 -0.31; Si 0.14 -2.05 -0.55; Si 0.15 2.01 0.84; W 1.33 -0.01 -1.92; W -2.03 0.46 1.07; N -0.73 -0.91 2.08; W -2.32 -0.03 -1.86; W 0.79 -2.30 1.96; W -0.26 1.68 -2.92; W -2.20 2.46 -0.83; W -2.17 -2.19 1.45; Si -0.96 1.30 3.08; W 2.86 1.43 1.39"}, "moving_most_across_the_top": "the guest", "at_the_end": {"neighbours": {"N": {"count": 2, "shortest_Å": 1.77, "mean_Å": 1.83}, "Si": {"count": 2, "shortest_Å": 2.19, "mean_Å": 2.29}, "W": {"count": 5, "shortest_Å": 2.29, "mean_Å": 2.51}}, "charge_e": null, "moment_μB": 0.0}, "jump_Å": 2.89, "neighbours_left_behind": 5, "other_atoms_that_moved_over_1_Å": [], "band": [[0.0, 0.0], [0.0, -0.05], [0.6, 0.35], [1.3, 0.68], [1.8, 1.25], [2.2, 1.7], [2.9, 1.31]], "band's_warnings": ["neb_end_point"], "other_bands'_tops_eV": ["1.78", "1.28 (to no well)", "1.97 (unfinished)", "1.99 (unfinished)", "2.01 (unfinished)"], "moved_with_spin": false, "rise_in_the_cell's_pressure_from_start_to_top_GPa": 0.43}}, {"cell": 2, "solution_energy_eV": {"r²SCAN": -0.14, "PBEsol": -0.47, "RPBE": -0.13}, "barrier_eV": {"r²SCAN": 0.34, "PBEsol": 0.39, "RPBE": 0.31}, "top_over_the_element_eV": {"r²SCAN": 0.2, "PBEsol": -0.08, "RPBE": 0.17}, "end_over_start_eV": {"r²SCAN": -0.28, "PBEsol": -0.16, "RPBE": -0.2}, "log10_of_the_hop's_rate_per_s": {"100 °C": {"r²SCAN": 8.3, "PBEsol": 7.7, "RPBE": 8.8, "spread": 1.1}, "400 °C": {"r²SCAN": 10.6, "PBEsol": 10.3, "RPBE": 10.9, "spread": 0.6}}, "in_r²SCAN": {"start's_distance_from_the_void_Å": 2.5, "at_the_start": {"neighbours": {"N": {"count": 1, "shortest_Å": 1.71, "mean_Å": 1.71}, "Si": {"count": 1, "shortest_Å": 2.3, "mean_Å": 2.3}, "W": {"count": 6, "shortest_Å": 2.49, "mean_Å": 2.69}}, "charge_e": null, "moment_μB": 0.0, "atoms_near": "N 0.97 1.38 -0.29; Si -1.00 0.00 2.07; N -0.30 -2.40 -0.24; W 0.61 0.85 -2.26; W 0.46 2.08 1.50; W 2.62 0.22 -0.04; W 0.01 -1.66 -2.16; W 1.73 -2.17 -0.04; Si 1.70 -0.67 2.16; W -2.29 -1.77 0.08; Si -2.60 1.14 0.69; W -0.40 -2.48 1.89; Si -1.12 2.55 -1.82; N -2.06 -1.91 -2.00; N 2.69 1.21 -2.01"}, "host_atoms_displaced_over_1_Å_at_the_start": {}, "rise_in_the_cell's_pressure_on_insertion_GPa": -0.17, "estimated_change_at_a_relaxed_volume_eV": {"solution_energy": 0.0, "barrier": 0.0}, "at_the_top": {"neighbours": {"Si": {"count": 2, "shortest_Å": 2.25, "mean_Å": 2.28}, "W": {"count": 4, "shortest_Å": 2.36, "mean_Å": 2.69}}, "charge_e": null, "moment_μB": 0.0, "atoms_near": "Si -1.55 0.49 1.56; Si 0.06 2.07 -1.02; N 2.14 0.85 0.48; W 1.79 0.33 -1.50; W -1.12 -2.19 0.91; W 1.13 -2.17 -1.31; N -0.92 -2.49 -1.19; Si 0.18 -0.57 2.89; W -2.43 1.67 -0.56; N 0.67 -0.75 -2.85; N 0.87 -2.91 0.59; W 1.63 1.48 2.26; W -0.97 0.30 -3.23; W -2.71 -1.67 -1.26; W -0.68 3.22 1.14"}, "moving_most_across_the_top": "the guest", "at_the_end": {"neighbours": {"N": {"count": 1, "shortest_Å": 1.81, "mean_Å": 1.81}, "Si": {"count": 1, "shortest_Å": 2.46, "mean_Å": 2.46}, "W": {"count": 6, "shortest_Å": 2.49, "mean_Å": 2.59}}, "charge_e": null, "moment_μB": 0.0}, "jump_Å": 2.35, "neighbours_left_behind": 5, "other_atoms_that_moved_over_1_Å": [], "band": [[0.0, 0.0], [0.7, 0.01], [1.1, -0.02], [1.5, 0.31], [2.0, 0.06], [2.3, -0.04], [2.4, -0.17]], "band's_warnings": ["neb_end_point"], "other_bands'_tops_eV": ["0.31", "0.68 (unfinished)", "0.93 (unfinished)"], "moved_with_spin": false, "rise_in_the_cell's_pressure_from_start_to_top_GPa": 0.08}}, {"cell": 2, "solution_energy_eV": {"r²SCAN": -0.92, "PBEsol": -0.79, "RPBE": -0.84}, "barrier_eV": {"r²SCAN": 0.58, "PBEsol": 0.51, "RPBE": 0.53}, "top_over_the_element_eV": {"r²SCAN": -0.34, "PBEsol": -0.28}, "end_over_start_eV": {"r²SCAN": 0.44, "PBEsol": 0.51, "RPBE": 0.43}, "log10_of_the_hop's_rate_per_s": {"100 °C": {"r²SCAN": 5.1, "PBEsol": 6.0, "RPBE": 5.8, "spread": 0.9}, "400 °C": {"r²SCAN": 8.8, "PBEsol": 9.3, "RPBE": 9.2, "spread": 0.5}}, "in_r²SCAN": {"start's_distance_from_the_void_Å": 3.0, "at_the_start": {"neighbours": {"N": {"count": 2, "shortest_Å": 1.68, "mean_Å": 1.69}, "W": {"count": 6, "shortest_Å": 2.47, "mean_Å": 2.66}}, "charge_e": null, "moment_μB": 0.0, "atoms_near": "N 1.53 -0.11 0.69; N -1.03 -1.32 -0.29; W 1.87 0.16 -1.61; N -2.43 0.47 0.60; W -1.29 1.90 1.15; W -1.66 -1.12 1.61; W 0.26 2.54 -0.78; W -0.36 -1.92 -1.98; W 0.98 -0.54 2.70; Si 1.55 -2.44 -0.61; N 0.02 -2.24 2.04; Si -0.31 0.23 -3.04; N 0.68 2.70 1.29; N -1.97 0.34 -2.36; N 2.33 1.96 -0.59; W 2.45 1.60 1.46; W -3.05 -0.88 -0.84; W 3.44 -0.96 0.29"}, "host_atoms_displaced_over_1_Å_at_the_start": {"W": 1}, "rise_in_the_cell's_pressure_on_insertion_GPa": 1.1, "estimated_change_at_a_relaxed_volume_eV": {"solution_energy": -0.02, "barrier": 0.01}, "at_the_top": {"neighbours": {"N": {"count": 1, "shortest_Å": 1.66, "mean_Å": 1.66}, "Si": {"count": 1, "shortest_Å": 2.52, "mean_Å": 2.52}, "W": {"count": 6, "shortest_Å": 2.52, "mean_Å": 2.65}}, "charge_e": null, "moment_μB": 0.0, "atoms_near": "N -0.54 -1.55 0.26; N -1.35 0.08 -1.71; N -1.82 0.25 1.18; N 2.03 -0.29 1.31; Si 0.26 -0.05 -2.50; W 2.33 -0.06 -0.94; W 0.80 2.42 -0.25; W -0.78 1.79 1.69; W 0.12 -2.23 -1.44; W -1.09 -1.36 2.17; W -2.55 -1.11 -0.26; W -1.32 2.13 -2.07; Si 2.03 -2.64 0.01; N 1.19 2.49 1.87; N 2.83 1.76 0.01; Si 1.40 2.01 -2.59"}, "moving_most_across_the_top": "the guest", "at_the_end": {"neighbours": {"N": {"count": 2, "shortest_Å": 1.64, "mean_Å": 1.66}, "W": {"count": 4, "shortest_Å": 2.33, "mean_Å": 2.46}}, "charge_e": null, "moment_μB": 0.0}, "jump_Å": 1.97, "neighbours_left_behind": 6, "other_atoms_that_moved_over_1_Å": [], "band": [[0.0, 0.0], [0.3, 0.17], [0.8, 0.57], [1.2, 0.48], [1.3, 0.41], [1.5, 0.5], [2.0, 0.5]], "band's_warnings": ["neb_end_point"], "other_bands'_tops_eV": ["1.10 (unfinished)", "1.10 (unfinished)", "1.76 (unfinished)", "3.18 (unfinished)", "1.49 (unfinished)"], "moved_with_spin": false, "rise_in_the_cell's_pressure_from_start_to_top_GPa": -0.23}}, {"cell": 3, "solution_energy_eV": {"r²SCAN": 0.08, "PBEsol": -0.09, "RPBE": 0.17}, "barrier_eV": {"r²SCAN": 1.48, "PBEsol": 1.6, "RPBE": 1.39}, "top_over_the_element_eV": {"r²SCAN": 1.55, "PBEsol": 1.51, "RPBE": 1.56}, "end_over_start_eV": {"r²SCAN": 1.32, "PBEsol": 1.51, "RPBE": 1.38}, "log10_of_the_hop's_rate_per_s": {"100 °C": {"r²SCAN": -7.0, "PBEsol": -8.7, "RPBE": -5.9, "spread": 2.8}, "400 °C": {"r²SCAN": 2.1, "PBEsol": 1.2, "RPBE": 2.7, "spread": 1.5}}, "in_r²SCAN": {"start's_distance_from_the_void_Å": 1.8, "at_the_start": {"neighbours": {"N": {"count": 3, "shortest_Å": 1.7, "mean_Å": 1.74}, "W": {"count": 5, "shortest_Å": 2.45, "mean_Å": 2.54}}, "charge_e": null, "moment_μB": 0.0, "atoms_near": "N -0.78 -1.51 0.04; N -0.29 0.43 -1.65; N 1.68 -0.29 0.52; W 1.85 0.09 -1.59; W -0.30 2.37 -0.80; Si 1.03 -0.98 2.12; W -1.57 -1.01 1.74; W 1.70 1.78 0.69; W -0.60 -1.63 -1.94; N 0.81 1.58 2.42; N -1.98 0.88 2.19; Si -1.87 2.25 1.11; N 1.64 -2.55 1.61; W 0.22 -3.47 0.27; W -2.06 0.84 -2.70; W 2.88 -2.10 0.03"}, "host_atoms_displaced_over_1_Å_at_the_start": {}, "rise_in_the_cell's_pressure_on_insertion_GPa": 0.4, "estimated_change_at_a_relaxed_volume_eV": {"solution_energy": -0.01, "barrier": -0.01}, "at_the_top": {"neighbours": {"N": {"count": 1, "shortest_Å": 1.61, "mean_Å": 1.61}, "Si": {"count": 1, "shortest_Å": 2.18, "mean_Å": 2.18}, "W": {"count": 4, "shortest_Å": 2.24, "mean_Å": 2.32}}, "charge_e": null, "moment_μB": 0.0, "atoms_near": "N -1.41 0.26 0.73; Si 1.61 -0.31 -1.44; W -1.44 0.88 -1.47; W -0.53 -1.54 1.57; N -0.50 -2.26 -0.35; W 2.15 -0.12 0.95; W 1.12 2.02 -0.72; N 1.13 1.72 1.40; N 0.97 -0.55 2.61; N -0.84 2.80 -0.71; W -0.48 -1.73 -2.51; Si 0.34 1.07 2.95; N -2.39 -0.80 -1.94; W 1.37 -2.91 -0.80; W -2.20 0.95 2.45; N 2.57 -2.16 0.84; W -2.58 -2.23 -0.58; W 0.36 0.77 -3.46"}, "moving_most_across_the_top": "the guest", "at_the_end": {"neighbours": {"N": {"count": 2, "shortest_Å": 1.74, "mean_Å": 1.76}, "Si": {"count": 1, "shortest_Å": 2.16, "mean_Å": 2.16}, "W": {"count": 6, "shortest_Å": 2.2, "mean_Å": 2.54}}, "charge_e": null, "moment_μB": 0.0}, "jump_Å": 2.88, "neighbours_left_behind": 5, "other_atoms_that_moved_over_1_Å": [], "band": [[0.0, 0.0], [0.2, 0.37], [0.9, 0.95], [1.6, 0.86], [1.7, 0.95], [2.3, 1.52], [2.9, 1.21]], "other_bands'_tops_eV": ["1.80", "1.93", "2.18 (unfinished)", "2.24 (unfinished)", "2.24 (unfinished)"], "proposed_paths_that_gave_no_band": 1, "moved_with_spin": false, "rise_in_the_cell's_pressure_from_start_to_top_GPa": 0.43}}, {"cell": 3, "solution_energy_eV": {"PBEsol": -0.22, "RPBE": -0.04}, "barrier_eV": {"PBEsol": 0.94, "RPBE": 0.76}, "top_over_the_element_eV": {"PBEsol": 0.72, "RPBE": 0.72}, "end_over_start_eV": {"PBEsol": 0.47, "RPBE": 0.4}, "log10_of_the_hop's_rate_per_s": {"100 °C": {"r²SCAN": 1.7, "PBEsol": 0.2, "RPBE": 2.6, "spread": 2.4}, "400 °C": {"r²SCAN": 7.0, "PBEsol": 6.1, "RPBE": 7.4, "spread": 1.3}}, "in_r²SCAN": {"start's_distance_from_the_void_Å": 0.4, "at_the_start": {"neighbours": {"N": {"count": 2, "shortest_Å": 1.81, "mean_Å": 1.86}, "Si": {"count": 2, "shortest_Å": 2.44, "mean_Å": 2.47}, "W": {"count": 6, "shortest_Å": 2.41, "mean_Å": 2.56}}, "charge_e": null, "moment_μB": 0.0, "atoms_near": "N -1.72 -0.19 -0.53; N 0.24 -1.87 -0.26; W -0.52 -1.14 -2.06; Si 1.90 0.50 1.45; W -1.57 1.88 -0.02; W 0.36 -1.67 1.79; Si -2.03 -0.93 1.10; W 0.78 1.15 -2.14; W 2.20 -1.25 -0.50; W 0.93 2.77 0.03; N -0.39 2.47 1.58; W -1.49 0.98 2.63"}, "host_atoms_displaced_over_1_Å_at_the_start": {}, "rise_in_the_cell's_pressure_on_insertion_GPa": 0.74, "estimated_change_at_a_relaxed_volume_eV": {"solution_energy": -0.02, "barrier": -0.02}, "at_the_top": {"neighbours": {"Si": {"count": 1, "shortest_Å": 2.07, "mean_Å": 2.07}, "W": {"count": 5, "shortest_Å": 2.25, "mean_Å": 2.46}}, "charge_e": null, "moment_μB": 0.0, "atoms_near": "Si 0.84 -0.45 1.84; W -0.38 0.44 -2.17; W -0.33 2.26 0.05; W 1.05 -2.05 -0.34; W 2.10 0.84 -1.44; W -2.63 0.91 -0.05; N -0.94 -2.63 -0.12; N -1.55 1.73 1.63; W 2.05 1.96 1.13; W -1.66 -1.81 -1.85; W -0.85 -2.42 1.88; N -2.99 -1.03 -0.48; W 3.20 -0.68 0.98; W -0.12 1.80 3.10"}, "moving_most_across_the_top": "the guest", "at_the_end": {"neighbours": {"Si": {"count": 1, "shortest_Å": 2.06, "mean_Å": 2.06}, "W": {"count": 6, "shortest_Å": 2.28, "mean_Å": 2.36}}, "charge_e": null, "moment_μB": 0.0}, "jump_Å": 2.31, "neighbours_left_behind": 6, "other_atoms_that_moved_over_1_Å": [], "band": [[0.0, 0.0], [0.3, 0.13], [0.8, 0.59], [1.4, 0.89], [1.9, 0.71], [2.2, 0.5], [2.3, 0.39]], "other_bands'_tops_eV": ["0.89", "1.55 (unfinished)", "2.14 (unfinished)"], "moved_with_spin": false, "rise_in_the_cell's_pressure_from_start_to_top_GPa": 0.53}}], "run_times": ["a search for paths on the learned potential PET-MAD-S 1.6 (111 atoms): 2,555 s on 16 vCPUs (Intel Xeon).", "r²SCAN relaxations and elastic bands in our DFT code, for a guest in a void, 12 runs (111 atoms): 34 to 125 s each on one H100.", "searches for saddles and their ends with a learned potential, and not DFT, 6 runs (111 atoms): 35 to 92 s each on one shared H100.", "searches for lower electronic states, and single points in r²SCAN, PBEsol and RPBE, in our DFT code, 6 runs (111 atoms): 77 to 102 s each on one H100.", "r²SCAN relaxation of an element's crystal in our DFT code (2 atoms): 7 s on 8 vCPUs (AMD EPYC).", "PBEsol relaxation of an element's crystal in our DFT code (2 atoms): 6 s on 8 vCPUs (AMD EPYC).", "RPBE relaxation of an element's crystal in our DFT code (2 atoms): 6 s on 8 vCPUs (AMD EPYC).", "searches for lower electronic states, and single points in r²SCAN, PBEsol and RPBE, in our DFT code, 3 runs (110 atoms): 29 to 40 s each on one H200."]}